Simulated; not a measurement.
{"formula": "Ti3Pd2Al3", "space_group": "Pmmm", "property": "plasma frequency and Fermi velocity", "method": {"name": "r²SCAN", "program": "The DFT code and BoltzTraP2 26.3.1", "known_error": "In our tests on 28 metals, its plasma frequencies missed the measured ones by 13% in the median and were mostly too high, most of all in the magnets Fe and FeSn, at 1.7 and 2.6 times the measured."}, "notes": ["BoltzTraP2 interpolated the bands from 984 irreducible k-points. The sums over the Fermi surface are at 300 K, without spin–orbit coupling. The plasma frequency is Drude's, unscreened. All electrons are taken to have one mean free path λ, which isn't calculated. Correlations that make electrons heavier are left out.", "These are the figures of the magnetic order that is given, and can change much with that order.", "The remaining notes are on the crystal's structure and ground state.", "r²SCAN can give a metal moments that are too large, or that the real one lacks, and can choose the wrong order."], "values": {"plasma_frequency_eV": 2.87, "rms_fermi_velocity_1e5_m_per_s": 3.05, "resistivity_times_mean_free_path_1e-16_ohm_m2": 19.6, "lowest_plasma_frequency_eV": 2.34, "highest_plasma_frequency_eV": 3.49, "resistivity_times_mean_free_path_along_best_axis_1e-16_ohm_m2": 13.6, "resistivity_times_mean_free_path_along_worst_axis_1e-16_ohm_m2": 29.0}, "structure": {"cell": {"a": 4.052, "b": 4.097, "c": 7.446}, "sites": [["Ti", "1a", 0, 0, 0], ["Ti", "2s", 0.5, 0, 0.2469], ["Pd", "2r", 0, 0.5, 0.2598], ["Al", "1c", 0, 0, 0.5], ["Al", "1f", 0.5, 0.5, 0], ["Al", "1h", 0.5, 0.5, 0.5]], "relaxed_in": "r²SCAN", "starting_structure": "a calculated one from the Alexandria database"}, "ground_state": {"method": "r²SCAN", "program": "dft", "energy_above_hull_meV_per_atom": 37, "magnetic_order": "antiferromagnetic"}, "notes_on_the_results": {"notes": ["The plasma frequency is 3.49 eV along a, 2.65 along b and 2.34 along c, with a root mean square of 2.87. On their own k-mesh, these sums have 0.52 states per eV and atom at the Fermi level.", "The resistivity times λ is 13.6 × 10⁻¹⁶ Ω m² along a, 22.3 along b and 29.0 along c, with a harmonic mean of 19.6."]}, "run_times": {"this_property": ["r²SCAN single point with band energies, 8 runs (16 atoms, 396 k-points, spin-polarised): from 51 s (bands at 63 k-points) to 1.9 min (bands at 320 k-points) on 16 vCPUs (Intel Xeon), summing to 12 min.", "BoltzTraP2, band interpolation and Boltzmann transport, 4 runs (16 atoms): from 6 s (20 bands, 152 irreducible k-points) to 14 s (20 bands, 984 irreducible k-points) on 4 vCPUs (AMD EPYC), summing to 34 s.", "Together these used 3.1 vCPU-hours."]}}